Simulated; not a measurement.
{"formula": "Sr2AgAu3In4", "space_group": "P-4m2", "property": "plasma frequency and Fermi velocity", "method": {"name": "r²SCAN", "program": "The DFT code and BoltzTraP2 26.3.1", "known_error": "In our tests on 28 metals, its plasma frequencies missed the measured ones by 13% in the median and were mostly too high, most of all in the magnets Fe and FeSn, at 1.7 and 2.6 times the measured."}, "notes": ["BoltzTraP2 interpolated the bands from 544 irreducible k-points. The sums over the Fermi surface are at 300 K, without spin–orbit coupling. The plasma frequency is Drude's, unscreened. All electrons are taken to have one mean free path λ, which isn't calculated. Correlations that make electrons heavier are left out."], "values": {"plasma_frequency_eV": 4.98, "rms_fermi_velocity_1e5_m_per_s": 7.23, "resistivity_times_mean_free_path_1e-16_ohm_m2": 14.9, "lowest_plasma_frequency_eV": 3.45, "highest_plasma_frequency_eV": 5.59, "resistivity_times_mean_free_path_along_best_axis_1e-16_ohm_m2": 11.7, "resistivity_times_mean_free_path_along_worst_axis_1e-16_ohm_m2": 33.4}, "structure": {"cell": {"a": 4.656, "c": 11.516}, "sites": [["Sr", "2g", 0, 0.5, 0.2476], ["Ag", "1a", 0, 0, 0], ["Au", "1b", 0.5, 0.5, 0], ["Au", "2g", 0, 0.5, 0.6364], ["In", "1c", 0.5, 0.5, 0.5], ["In", "1d", 0, 0, 0.5], ["In", "2g", 0, 0.5, 0.8717]], "relaxed_in": "r²SCAN", "starting_structure": "a calculated one from the Alexandria database"}, "ground_state": {"method": "r²SCAN", "program": "dft", "energy_above_hull_meV_per_atom": 26, "magnetic_order": "none"}, "notes_on_the_results": {"notes": ["The plasma frequency is 5.59 eV in the ab plane and 3.45 along c, with a root mean square of 4.98. On their own k-mesh, these sums have 0.45 states per eV and atom at the Fermi level.", "The resistivity times λ is 11.7 × 10⁻¹⁶ Ω m² in the ab plane and 33.4 along c, with a harmonic mean of 14.9."]}, "run_times": {"this_property": ["r²SCAN single point with band energies (10 atoms, 196 k-points, bands at 40 k-points): 29 s on 4 vCPUs (AMD EPYC).", "r²SCAN single point with band energies, 6 runs (10 atoms, 196 k-points): from 14 s (bands at 92 k-points) to 47 s (bands at 320 k-points) on 16 vCPUs (AMD EPYC), summing to 3.3 min.", "BoltzTraP2, band interpolation and Boltzmann transport, 4 runs (10 atoms): from 6 s (7 bands, 40 irreducible k-points) to 10 s (8 bands, 544 irreducible k-points) on 4 vCPUs (Intel Xeon), summing to 33 s.", "Together these used 57 vCPU-minutes."]}}